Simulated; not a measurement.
{"formula": "Ti2V2O7", "space_group": "P1", "property": "random alloy", "of": {"alloy": "(Ti1-xVx)4O7", "x": 0.5}, "method": {"name": "r²SCAN+U (U = 1.4 eV on Ti and 1 eV on V) on a special quasirandom cell of 44 atoms, at 0 K and without the entropy of mixing; the gap is HSE06's without spin–orbit coupling, from that cell's highest filled level to its lowest empty one", "program": "The DFT code, and icet 4.0 for the arrangement", "known_error": "In our tests on seven magnetic oxides of Ti or V, HSE06's gap was 0.9 to 2.2 eV wider than the measured one."}, "notes": ["The gap is that of one small arrangement, whose outermost levels may lie on a few atoms, so it can differ in a larger cell.", "HSE06 can hold up the moments of an open d shell, and open a false gap in a compound that is really a metal, or make a real gap far too wide.", "r²SCAN+U can choose the wrong magnetic order for an end member, or give one to a crystal that really has none.", "In so small a cell the nearest of the shared sites are filled in an ordered way, and not at random.", "The distances are means over each shared site's 6 nearest atoms.", "Ti could take 8 kinds of site, and which it prefers wasn't sought.", "The formation energy is relative to Ti's fitted energy, V's fitted energy and O₂'s fitted energy.", "The TiO₂ on the hull lies 8 meV per atom below its usual form, which is in space group P4_2/mnm (COD 9001681)."], "caution": "Some of these results are doubtful; see the notes after them.", "structure": {"cell": {"a": 5.608, "b": 6.905, "c": 7.035, "alpha": 64.13, "beta": 71.33, "gamma": 76.04}, "sites": [[{"Ti": 0.5, "V": 0.5}, "1a", 0, 0, 0], [{"Ti": 0.5, "V": 0.5}, "1a", -0.0041, 0.9977, 0.5005], [{"Ti": 0.5, "V": 0.5}, "1a", 0.0928, 0.5256, 0.3321], [{"Ti": 0.5, "V": 0.5}, "1a", 0.0941, 0.5306, 0.83], [{"Ti": 0.5, "V": 0.5}, "1a", 0.472, 0.7234, 0.3477], [{"Ti": 0.5, "V": 0.5}, "1a", 0.4705, 0.7312, 0.8442], [{"Ti": 0.5, "V": 0.5}, "1a", 0.5622, 0.2558, 0.6833], [{"Ti": 0.5, "V": 0.5}, "1a", 0.5578, 0.2588, 0.1828], ["O", "1a", 0.0808, 0.6802, 0.0225], ["O", "1a", 0.1127, 0.8529, 0.2896], ["O", "1a", 0.1978, 0.2394, 0.3279], ["O", "1a", 0.2539, 0.4586, 0.5712], ["O", "1a", 0.3107, 0.7979, 0.6084], ["O", "1a", 0.3665, 0.0159, 0.8525], ["O", "1a", 0.4505, 0.4008, 0.8909], ["O", "1a", 0.4861, 0.5733, 0.1559], ["O", "1a", 0.6454, 0.9645, 0.1767], ["O", "1a", 0.6762, 0.1584, 0.4367], ["O", "1a", 0.7463, 0.5212, 0.4604], ["O", "1a", 0.8175, 0.7341, 0.721], ["O", "1a", 0.8859, 0.0962, 0.742], ["O", "1a", 0.9191, 0.289, 0.0037]], "relaxed_in": "r²SCAN+U", "starting_structure": "one between the relaxed Ti4O7 and V4O7, both begun in the structure of Ti4O7, which is a measured one from the Crystallography Open Database"}, "values": {"band_gap_eV": 2.03, "mixing_energy_meV_per_atom": -65.9, "interaction_parameter_eV_per_shared_site": -0.725, "formation_energy_eV_per_atom": -2.938, "net_spin_moment_μB_per_atom": 0.36, "mean_sizes_of_spin_moments_in_atomic_spheres_μB": {"Ti": 0.06, "V": 1.49}, "density_g_per_cm3": 4.46, "volume_Å3_per_atom": 10.48, "volume_above_vegards_law_percent": 0.2, "mean_nearest_neighbour_distances_Å": {"Ti–O": 1.99, "V–O": 2.02}}, "ground_state": {"method": "r²SCAN+U", "program": "dft", "energy_above_hull_meV_per_atom": 7}, "notes_on_the_results": {"notes": ["Among measured and predicted phases the hull is of TiO2 (I4_1/amd) and V2O3 (C2/c), and lies 73 meV per atom below the end members in this structure, from which the mixing energy is taken.", "The cell's spins were started in the ferromagnetic order that was found for V4O7, with its ions' orbitals filled as in the end members. Another cell, which was started in Ti4O7's order, gave a mixing energy of −64.5 meV per atom, at x = 0.5. No other start was tried, so a lower state may exist, and a real alloy's spins may be disordered. The mixing energy is taken from each end member's own lowest state, which for Ti4O7 is antiferromagnetic.", "A U can give moments to a compound with one d electron that really has none, as it does the metal SrVO₃, and VO₂, whose ions really pair. An end member here has similarly small moments, so the alloy's values may share that doubt.", "The structure is the supercell's average, in Ti4O7's symmetry, and the atoms lie up to 0.08 Å from its sites. A learned potential took the relaxation's first steps, and DFT finished it."]}, "run_times": {"this_property": ["The learned potential PET-MAD, first guess at the structure, which DFT may not use (22 atoms): 12 s on 4 vCPUs (AMD EPYC).", "r²SCAN+U single point, 54 runs: from 8 s (22 atoms, 36 k-points, spin-polarised) to 2.7 min (88 atoms, 25 k-points, spin-polarised, light settings) on 16 vCPUs, summing to 48 min.", "r²SCAN+U search for the lowest filling of the orbitals, 2 runs (22 atoms, 12 k-points, spin-polarised, light settings): 52 s to 2.9 min each on 4 vCPUs (AMD EPYC).", "r²SCAN+U search for the lowest filling of the orbitals, 3 runs (44 atoms, 8 k-points, spin-polarised, light settings): 28 s to 2.4 min each on 16 vCPUs, summing to 3.4 min.", "r²SCAN+U relaxation, 7 runs: from 30 s (22 atoms, 80 k-points, spin-polarised, 2 steps) to 2.7 min (22 atoms, 175 k-points, spin-polarised, 12 steps) on 16 vCPUs, summing to 11 min.", "r²SCAN+U single point with band energies, 2 runs (44 atoms, 96 k-points, spin-polarised): 2.9 min (bands at 61 k-points) and 4.7 min (bands at 189 k-points) on 16 vCPUs (AMD EPYC).", "The learned potential PET-OMat, first guess at the structure, which DFT may not use (44 atoms): 14 s on 4 vCPUs (Intel Xeon).", "r²SCAN+U single point, 61 runs: from 11 s (44 atoms, 12 k-points, spin-polarised, light settings) to 5.1 min (44 atoms, 96 k-points, spin-polarised) on 16 vCPUs, summing to 90 min.", "r²SCAN+U relaxation, 15 runs (spin-polarised): from 2.9 min (44 atoms, 45 k-points, 4 steps) to 16 min (88 atoms, 24 k-points, 10 steps) on 16 vCPUs (Intel Xeon), summing to 94 min.", "r²SCAN+U single point with band energies, 5 runs (spin-polarised): from 83 s (22 atoms, 175 k-points, bands at 53 k-points) to 7.3 min (44 atoms, 96 k-points, bands at 67 k-points) on 16 vCPUs (Intel Xeon), summing to 22 min.", "The learned potential PET-OMat, relaxations of the shaken end members, with the choice of their supercell (44 atoms): 49 s on 4 vCPUs (AMD EPYC).", "icet and the learned potential PET-OMat, search for a special quasirandom structure, and its relaxation to start DFT from (44 atoms): 67 s on 4 vCPUs (AMD EPYC).", "r²SCAN+U relaxation, unconverged (44 atoms, 45 k-points, spin-polarised, 7 steps): 9.8 min on 16 vCPUs (Intel Xeon).", "HSE06 single point with band energies (44 atoms, 18 k-points, bands at 4 k-points, spin-polarised): 2.0 min on 32 vCPUs (AMD EPYC).", "Together these used 78 vCPU-hours.", "Its runs, timed or not, include those on its pure end members."]}}